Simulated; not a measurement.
{"material": "amorphous SiO₂/largely crystalline HfO₂ with an oxide layer of 75% La and 25% Rb", "family": "dipole layers between amorphous silica and largely crystalline hafnia", "design": {"dopant": "Rb", "codopant": "La", "share": 75}, "added_cations_1e14_per_cm2": {"La": 5.44, "Rb": 1.81}, "method": "Learned potentials made this structure. NEP89 quenched the two films, and PET-MAD relaxed them, and then, with every mass set to 25 u, melted the middle of the stack at 5000 K, held it at 3200 K for 4.5 ps, cooled it to 1400 K in 9 ps and then to 100 K, and relaxed it. r²SCAN at 500 eV (PAW, Γ point, dipole correction) then relaxed it for up to 12 steps, towards 0.12 eV/Å. Atoms tagged 0 stayed where the potentials put them, and those tagged 2 moved as one body. The undoped stacks' and crystalline oxides' values were calculated beforehand in the DFT code, with the same PAW files. A threshold shift is the vacuum step of a blank, which is the same stack with a layer of HfO₂, less this stack's.", "check_against_measurements": "This method missed its check: for six elements, differences between mean shifts were 0.32 V off, where 0.25 was allowed and predicting no change gives 0.44. That supports a large change's direction, and not its size. The other quantities are unchecked. No measured shift was compared for Rb.", "limits": "There is no silicon channel, gate metal or fixed charge, and the layer was put at the interface by hand. The potentials have no explicit long-range electrostatics. PET-MAD's energies favour large dipoles more than r²SCAN's do, so it probably exaggerates differences between layers. The slab's free faces can set its gap. The melt's height is fixed by an assumed volume for each oxide, which the added thickness mostly repeats.", "note": "This is one small glass. Its step scatters from glass to glass by 0.6 to 1.2 V, depending on the layer, so only the mean of many is a prediction. A state's shares are as the DFT code divides it among the atoms, and another division would give other shares.", "zero_of_the_shifts": "The blank only adds HfO₂ to HfO₂, which should shift nothing, yet its vacuum step lies 0.26 ± 0.05 V from that of the stack with no layer, for an unknown cause. So the zero of these shifts is unsure by about that much, and those from the blank were mostly more negative than the measured ones.", "threshold_shift_of_all_cells_V": {"mean": -1.153, "standard_error": 0.085, "cells": 126, "mean_from_the_stack_with_no_layer": -0.885}, "r2SCAN": {"vacuum_step_hafnia_less_silica_eV": -0.479, "slab_gap_eV": 3.961, "highest_filled_state_shares": {"O": 0.85, "Si": 0.0, "Hf": 0.02, "La": 0.13, "Rb": 0.0}, "lowest_empty_state_shares": {"O": 0.63, "Si": 0.13, "Hf": 0.02, "La": 0.16, "Rb": 0.06}, "threshold_shift_V": -0.904, "largest_force_left_eV_per_angstrom": 0.084, "dopants": {"La": {"effective_coordination_number": 5.36, "oxygen_bond_angstrom": 2.412, "share_of_its_oxygens_on_Si": 0.19, "share_of_its_oxygens_on_Hf": 0.67}, "Rb": {"effective_coordination_number": 8.04, "oxygen_bond_angstrom": 3.079, "share_of_its_oxygens_on_Si": 0.94, "share_of_its_oxygens_on_Hf": 0.06}}, "Si_O_Si_bridges": 47, "oxygens_on_one_Si": 3, "O_O_bonds": 0}, "structure_from_the_learned_potentials": {"cell_angstrom": [10.5, 10.5, 30.0], "elements": "O O O O O O O O Si O Si O O O Si O Si O O Si O Si O O Si Si Si O O O Si O O O Si O Si O O O Si O O O O O O O O Si Si Si Si O Si O O O O Si O O Si O Si O Si O O O Si Si Hf O O Hf Hf O O O O Hf O O O O O Hf O Hf O O O O Hf O O Hf O Hf O Hf O O O O O O Hf O O O O Hf Hf Hf O Hf O O Hf O O O Hf O Hf O O O Hf Hf O O Hf O Hf O O O Hf O Hf O O O O La O O O La O O O Rb La La O Rb La La", "tags": "001010101101101100101000000111100101010101101000101000101111001110101011212122221212212111121121211212122211222212112122112122122122112111121211111111111111111111", "positions_angstrom": [[5.346, 7.885, 5.764], [6.791, 5.822, 6.165], [7.262, 9.918, 10.804], [0.037, 2.566, 6.98], [6.768, 6.783, 12.305], [3.437, 4.273, 8.399], [9.072, 5.696, 12.368], [1.665, 0.792, 6.012], [3.666, 9.344, 12.724], [7.338, 1.98, 10.502], [1.586, 2.216, 6.774], [7.354, 5.127, 10.257], [1.265, 9.696, 10.136], [2.336, 8.826, 7.51], [7.854, 0.564, 9.806], [1.77, 3.449, 10.233], [7.77, 0.373, 6.613], [4.191, 5.452, 6.141], [7.14, 3.924, 12.468], [1.474, 7.513, 7.987], [5.48, 2.007, 12.451], [8.383, 5.905, 6.434], [7.542, 0.557, 8.208], [5.347, 9.317, 7.961], [9.937, 8.491, 6.224], [5.214, 8.133, 9.075], [2.143, 9.734, 6.149], [0.213, 3.655, 12.332], [5.208, 8.851, 12.494], [3.847, 8.573, 9.841], [0.123, 0.086, 10.856], [5.153, 6.782, 8.16], [8.458, 3.424, 8.3], [2.872, 2.762, 12.46], [2.932, 2.97, 9.214], [3.572, 0.284, 11.968], [5.375, 6.476, 6.563], [7.587, 9.09, 13.096], [8.534, 5.994, 8.059], [2.572, 8.376, 11.973], [9.028, 3.075, 6.802], [8.022, 1.333, 12.942], [9.895, 4.863, 10.058], [8.937, 9.77, 6.314], [1.177, 6.031, 11.895], [9.098, 7.178, 5.688], [3.725, 9.862, 5.708], [1.899, 6.135, 7.207], [9.495, 0.555, 9.814], [8.52, 4.809, 9.17], [6.661, 8.499, 11.732], [2.922, 4.879, 6.968], [5.168, 9.394, 6.332], [10.449, 7.977, 7.679], [8.707, 10.306, 13.153], [0.84, 8.941, 5.445], [6.264, 7.855, 10.225], [0.912, 1.304, 11.535], [9.848, 9.836, 12.06], [1.407, 2.809, 11.692], [6.382, 10.398, 5.899], [2.355, 1.893, 8.161], [2.327, 8.504, 10.374], [4.066, 2.287, 10.188], [7.047, 2.329, 12.062], [8.192, 1.866, 6.105], [4.029, 1.807, 11.768], [2.261, 3.598, 6.176], [1.726, 7.242, 9.554], [8.988, 4.465, 5.95], [10.43, 5.152, 11.602], [7.55, 5.429, 11.866], [3.936, 2.437, 24.13], [10.247, 7.656, 16.998], [2.647, 4.19, 24.5], [5.689, 7.862, 18.419], [1.271, 4.189, 23.03], [0.149, 9.439, 22.733], [7.928, 5.932, 22.539], [7.923, 9.434, 22.538], [1.367, 2.468, 18.927], [3.933, 9.437, 24.13], [10.278, 4.219, 16.98], [5.402, 5.938, 22.732], [5.087, 7.687, 24.551], [3.775, 1.311, 18.452], [2.675, 9.437, 22.547], [5.503, 4.522, 19.106], [1.851, 7.677, 20.82], [0.148, 4.159, 18.96], [9.569, 9.455, 18.907], [7.893, 7.686, 24.491], [5.018, 4.335, 17.273], [1.478, 5.87, 18.898], [1.27, 7.69, 23.032], [9.431, 7.684, 20.602], [2.642, 0.687, 24.501], [2.791, 9.535, 20.478], [4.428, 6.381, 19.363], [3.939, 5.937, 24.128], [6.759, 0.673, 20.932], [6.522, 4.189, 23.025], [4.508, 9.134, 19.604], [10.333, 7.69, 24.555], [5.089, 4.188, 24.552], [2.645, 7.69, 24.503], [1.64, 9.417, 18.818], [1.511, 4.155, 20.889], [9.181, 9.437, 24.122], [2.678, 5.941, 22.546], [0.151, 2.439, 22.734], [5.397, 9.439, 22.735], [6.767, 4.284, 20.854], [9.183, 2.438, 24.123], [5.398, 0.555, 19.416], [0.134, 0.768, 19.102], [5.085, 0.688, 24.554], [2.791, 2.339, 20.359], [7.892, 0.69, 24.487], [10.332, 0.688, 24.551], [0.264, 7.64, 18.943], [6.879, 9.585, 18.808], [7.894, 4.19, 24.5], [6.924, 6.0, 18.715], [6.514, 0.689, 23.022], [7.925, 2.446, 22.539], [8.176, 9.394, 20.453], [0.154, 5.94, 22.739], [10.336, 4.187, 24.553], [9.215, 0.747, 20.619], [1.268, 0.689, 23.03], [9.183, 5.936, 24.125], [6.388, 2.436, 18.964], [9.463, 5.96, 18.832], [6.517, 7.689, 23.021], [6.855, 7.698, 20.822], [2.773, 5.789, 20.401], [7.342, 0.79, 16.183], [1.461, 0.66, 20.827], [2.677, 2.435, 22.548], [8.156, 6.004, 20.436], [5.399, 2.439, 22.734], [8.025, 2.452, 20.335], [9.245, 4.118, 20.476], [9.264, 2.315, 18.626], [3.363, 9.251, 14.278], [4.035, 0.78, 20.906], [5.779, 2.539, 16.208], [7.74, 3.81, 15.835], [3.94, 3.989, 20.251], [0.273, 0.595, 17.056], [8.782, 9.509, 16.718], [7.021, 7.839, 16.667], [9.446, 10.335, 14.563], [4.501, 8.668, 17.014], [0.63, 7.742, 13.906], [8.448, 5.795, 16.734], [9.407, 2.304, 15.979], [4.481, 0.74, 15.658], [3.829, 5.64, 11.335], [2.751, 10.353, 16.776], [5.703, 9.388, 15.167]]}, "structure_after_r2SCAN": {"cell_angstrom": [10.5, 10.5, 30.0], "elements": "O O O O O O O O Si O Si O O O Si O Si O O Si O Si O O Si Si Si O O O Si O O O Si O Si O O O Si O O O O O O O O Si Si Si Si O Si O O O O Si O O Si O Si O Si O O O Si Si Hf O O Hf Hf O O O O Hf O O O O O Hf O Hf O O O O Hf O O Hf O Hf O Hf O O O O O O Hf O O O O Hf Hf Hf O Hf O O Hf O O O Hf O Hf O O O Hf Hf O O Hf O Hf O O O Hf O Hf O O O O La O O O La O O O Rb La La O Rb La La", "tags": "001010101101101100101000000111100101010101101000101000101111001110101011212122221212212111121121211212122211222212112122112122122122112111121211111111111111111111", "positions_angstrom": [[5.346, 7.885, 5.764], [6.791, 5.822, 6.165], [7.266, 9.939, 10.784], [0.037, 2.566, 6.98], [6.788, 6.8, 12.287], [3.437, 4.273, 8.399], [9.077, 5.697, 12.341], [1.665, 0.792, 6.012], [3.667, 9.357, 12.706], [7.33, 2.007, 10.461], [1.586, 2.216, 6.774], [7.351, 5.135, 10.243], [1.29, 9.733, 10.089], [2.336, 8.826, 7.51], [7.861, 0.586, 9.799], [1.764, 3.442, 10.223], [7.77, 0.373, 6.613], [4.191, 5.452, 6.141], [7.152, 3.93, 12.438], [1.474, 7.513, 7.987], [5.494, 2.016, 12.416], [8.383, 5.905, 6.434], [7.542, 0.557, 8.208], [5.347, 9.317, 7.961], [9.937, 8.491, 6.224], [5.214, 8.133, 9.075], [2.143, 9.734, 6.149], [0.226, 3.666, 12.326], [5.212, 8.863, 12.469], [3.847, 8.564, 9.828], [0.135, 0.1, 10.818], [5.153, 6.782, 8.16], [8.458, 3.424, 8.3], [2.872, 2.758, 12.452], [2.932, 2.97, 9.214], [3.578, 0.29, 11.937], [5.375, 6.476, 6.563], [7.609, 9.115, 13.067], [8.534, 5.994, 8.059], [2.572, 8.396, 11.953], [9.028, 3.075, 6.802], [8.059, 1.34, 12.862], [9.897, 4.854, 10.05], [8.937, 9.77, 6.314], [1.183, 6.037, 11.878], [9.098, 7.178, 5.688], [3.725, 9.862, 5.708], [1.899, 6.135, 7.207], [9.505, 0.599, 9.79], [8.52, 4.809, 9.17], [6.673, 8.519, 11.716], [2.922, 4.879, 6.968], [5.168, 9.394, 6.332], [10.449, 7.977, 7.679], [8.748, 10.32, 13.084], [0.84, 8.941, 5.445], [6.28, 7.871, 10.212], [0.906, 1.304, 11.549], [9.85, 9.799, 11.975], [1.41, 2.808, 11.682], [6.382, 10.398, 5.899], [2.355, 1.893, 8.161], [2.328, 8.524, 10.358], [4.067, 2.291, 10.178], [7.056, 2.342, 12.026], [8.192, 1.866, 6.105], [4.036, 1.814, 11.756], [2.261, 3.598, 6.176], [1.713, 7.26, 9.553], [8.988, 4.465, 5.95], [10.436, 5.157, 11.591], [7.556, 5.438, 11.848], [4.066, 2.536, 23.943], [10.351, 7.739, 16.83], [2.777, 4.29, 24.313], [5.813, 7.95, 18.302], [1.4, 4.288, 22.843], [0.278, 9.539, 22.546], [8.058, 6.032, 22.352], [8.052, 9.534, 22.352], [1.494, 2.563, 18.73], [4.063, 9.536, 23.944], [10.385, 4.303, 16.791], [5.531, 6.038, 22.545], [5.217, 7.787, 24.364], [3.917, 1.41, 18.265], [2.804, 9.537, 22.36], [5.619, 4.63, 18.947], [1.956, 7.774, 20.625], [0.276, 4.262, 18.773], [9.718, 9.549, 18.762], [8.022, 7.785, 24.304], [5.132, 4.484, 17.114], [1.618, 5.965, 18.691], [1.4, 7.79, 22.845], [9.553, 7.772, 20.432], [2.772, 0.787, 24.314], [2.912, 9.631, 20.294], [4.554, 6.477, 19.219], [4.068, 6.036, 23.941], [6.886, 0.775, 20.746], [6.652, 4.288, 22.838], [4.666, 9.216, 19.521], [10.463, 7.789, 24.368], [5.219, 4.287, 24.365], [2.774, 7.79, 24.316], [1.78, 9.509, 18.625], [1.623, 4.26, 20.692], [9.311, 9.536, 23.936], [2.808, 6.04, 22.359], [0.281, 2.539, 22.547], [5.527, 9.539, 22.548], [6.893, 4.377, 20.676], [9.313, 2.538, 23.936], [5.514, 0.631, 19.257], [0.252, 0.877, 18.942], [5.214, 0.788, 24.367], [2.915, 2.44, 20.167], [8.021, 0.79, 24.301], [10.461, 0.788, 24.365], [0.389, 7.726, 18.771], [7.02, 9.683, 18.637], [8.024, 4.29, 24.314], [7.054, 6.09, 18.558], [6.644, 0.789, 22.835], [8.055, 2.546, 22.352], [8.305, 9.492, 20.283], [0.284, 6.04, 22.552], [10.466, 4.286, 24.367], [9.342, 0.854, 20.451], [1.398, 0.788, 22.843], [9.313, 6.036, 23.938], [6.495, 2.538, 18.78], [9.596, 6.049, 18.662], [6.647, 7.788, 22.835], [6.974, 7.799, 20.627], [2.885, 5.886, 20.216], [7.344, 0.774, 15.987], [1.585, 0.76, 20.635], [2.806, 2.535, 22.361], [8.288, 6.092, 20.26], [5.528, 2.539, 22.547], [8.141, 2.549, 20.148], [9.371, 4.206, 20.29], [9.377, 2.403, 18.447], [3.342, 9.266, 14.253], [4.153, 0.889, 20.726], [5.844, 2.595, 16.155], [7.825, 3.85, 15.693], [4.046, 4.09, 20.066], [0.38, 0.697, 16.88], [8.866, 9.586, 16.604], [7.097, 7.918, 16.528], [9.551, 10.394, 14.452], [4.594, 8.83, 16.951], [0.758, 7.716, 13.978], [8.512, 5.861, 16.565], [9.518, 2.394, 15.805], [4.508, 0.884, 15.409], [3.835, 5.664, 11.418], [2.792, 10.477, 16.568], [5.774, 9.5, 15.087]]}, "run_times": ["melt and quench of 2 cells with the learned potential PET-MAD, 64 runs (162 atoms): 1,971 to 5,144 s each on 4 vCPUs (AMD EPYC, Intel Xeon).", "r²SCAN relaxation, 126 runs (162 atoms): 99 to 1,410 s each on 16 vCPUs (AMD EPYC, Intel Xeon).", "HSE06 single point, 4 runs (162 atoms): 381 to 1,614 s each on 16 vCPUs (AMD EPYC, Intel Xeon)."]}